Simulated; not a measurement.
{"formula": "Pb(OH)Cl", "space_group": "Pnma", "property": "band gap", "method": {"name": "HSE06, without phonons or spin–orbit coupling, but for the values that name the coupling", "program": "dft", "known_error": "In our tests on ten halides of Tl or Pb, HSE06 without spin–orbit coupling missed the measured gap by 0.3 eV on average, either way."}, "notes": ["HSE06's band edges were sought on its k-mesh, at points where the ground state's bands lie at or near their edges, and where its own levels pointed to a narrower gap. So a place that symmetry doesn't fix is usually taken from those bands, and is only rough.", "The change that spin–orbit coupling makes to the gap is from HSE06 made self-consistent with it.", "In our tests on five halides of Tl or Pb, HSE06's gap with the coupling was 0.4 to 1.0 eV narrower than the measured one.", "Coordinates of k are in the reciprocal axes of the conventional cell."], "values": {"band_gap_eV": 4.44, "gap_type": "indirect", "valence_top_at": "Γ", "conduction_bottom_at": "near k = (0.33, 0, 0)", "least_direct_gap_eV": 4.5, "least_direct_gap_at": "near k = (0.25, 0, 0)", "band_gap_with_spin_orbit_eV": 4.12, "least_direct_gap_with_spin_orbit_eV": 4.17}, "structure": {"cell": {"a": 7.146, "b": 4.05, "c": 9.735}, "sites": [["Pb", "4c", 0.2056, 0.25, 0.0846], ["O", "4c", 0.3746, 0.25, 0.4594], ["H", "4c", 0.291, 0.25, 0.3814], ["Cl", "4c", 0.4371, 0.25, 0.8219]], "relaxed_in": "r²SCAN", "starting_structure": "a measured one from the Crystallography Open Database"}, "ground_state": {"method": "r²SCAN", "program": "dft", "energy_above_hull_meV_per_atom": 0, "band_gap_eV": 3.85, "band_gap_with_spin_orbit_eV": 3.52, "magnetic_order": "none"}, "notes_on_the_results": {"notes": ["At their nearest, the two edges' k-points lie 0.29 Å⁻¹ apart."]}, "run_times": {"this_property": ["HSE06 single point with band energies, 2 runs (16 atoms): 14 s (16 k-points, bands at 2 k-points) and 42 s (30 k-points, bands at 6 k-points) on 16 vCPUs (Intel Xeon).", "HSE06+SOC single point with band energies (16 atoms, 16 k-points, bands at 2 k-points): 72 s on 16 vCPUs (AMD EPYC).", "Together these used 34 vCPU-minutes."]}}